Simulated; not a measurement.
{"formula": "BaCu2As2", "space_group": "P4/mmm", "property": "Bader charges", "method": {"name": "r²SCAN, with Bader's analysis of the density", "program": "our DFT code", "known_error": "In our tests on over 100 crystals, our DFT code's and VASP's mean charges of an element differed by 0.01 e in the median, and by about 0.3 e at most, in perchlorates, where our DFT code's match a calculation with all the electrons."}, "notes": ["A Bader charge is not an oxidation state: in a salt it's usually smaller, and in an alloy it also counts how the atoms share the space.", "Our own script averages the atoms' charges, and gives any maximum of the density on a bond between two like atoms of a non-metal or metalloid to those atoms.", "Electrons between the atoms, as in an electride, count as an atom's unless the density has a maximum there."], "structure": {"cell": {"a": 4.014, "c": 6.498}, "sites": [["Ba", "1a", 0, 0, 0], ["Cu", "2e", 0, 0.5, 0.5], ["As", "2h", 0.5, 0.5, 0.2773]], "relaxed_in": "r²SCAN", "starting_structure": "a calculated one from the Alexandria database"}, "values": {"mean_charges_e": {"Ba": 1.3, "Cu": 0.17, "As": -0.82}, "mean_basin_volumes_Å3": {"Ba": 25.8, "Cu": 14.8, "As": 24.7}}, "ground_state": {"method": "r²SCAN", "program": "our DFT code", "energy_above_hull_meV_per_atom": 74, "magnetic_order": "none"}, "notes_on_the_results": {"notes": ["The remaining notes are on the crystal's structure and ground state.", "Another structure of this formula, one from the Materials Project in space group I4/mmm, lies 66 meV per atom below the crystal."]}, "run_times": {"this_property": ["Our DFT code, r²SCAN single point with Bader charges (5 atoms, 810 k-points): 21 s on 4 vCPUs (Intel Xeon)."]}}